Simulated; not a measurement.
{"formula": "KInF3", "space_group": "C2/m", "property": "orbital make-up of the electronic states", "method": {"name": "r²SCAN, with Löwdin's projections of the states", "program": "our DFT code", "known_error": "In our tests on 61 crystals, our DFT code and VASP agreed within 0.05 eV on a centre and 1 point on a share nine times in ten, but another choice of orbitals often changes a share by 10 to 60% of itself, and typically moves a centre by 0.1 eV, or by 0.3 for an early metal's d and 0.7 for a metal's p."}, "notes": ["Our DFT code projects the states on free atoms' orbitals, made orthogonal by Löwdin's method, and our own script averages over energy, so counts and shares are approximate.", "A shell's centre is the mean energy of the middle 80% of its filled states, over all its element's atoms, and its marks are the means around their 10% and 90% points. Its count includes its share of the bonds, so a formally empty shell has one too.", "What a shell has below the lowest energy that is counted, as in the 2s bands of N, O and F, is left out, so its count can be short.", "Energies are from the valence-band top, and states are counted down to −12 eV, or −17 for K 3p and In 5s. A shell may have gaps between its marks, so its centre is a mean and needn't be a level. Weight in a distant band can pull a mark far out, and the centre too.", "The shares of the highest filled and the lowest empty state are means over any states that are degenerate with them. Those within 0.3 eV can differ, since a flatter band nearby can outweigh that state.", "The rest of the states lies in shells that aren't named, such as most elements' outer s, or in no orbital, as between the atoms. Most metals' empty p shells aren't projected on, so their neighbours' counts and shares take in part of that weight.", "These states are calculated without spin–orbit coupling, which would split In 5p.", "The remaining notes are on the crystal's structure and ground state.", "The gap of a halide in r²SCAN is typically 25 to 35% too narrow, by our tests."], "structure": {"cell": {"a": 15.802, "b": 4.309, "c": 5.461, "beta": 96.04}, "sites": [["K", "4i", 0.1603, 0, 0.2985], ["In", "4i", 0.449, 0, 0.283], ["F", "4i", 0.0713, 0, 0.7805], ["F", "4i", 0.3226, 0, 0.373], ["F", "4i", 0.4183, 0, 0.9027]], "relaxed_in": "r²SCAN", "starting_structure": "a calculated one from the Alexandria database"}, "values": {"filled_shells": {"K 3p": {"electrons_per_atom": 6.0, "centre_eV": -12.12, "lower_mark_eV": -12.2, "upper_mark_eV": -12.0}, "In 5s": {"electrons_per_atom": 0.8, "centre_eV": -3.95, "lower_mark_eV": -6.7, "upper_mark_eV": -0.2}, "In 5p": {"electrons_per_atom": 0.8, "centre_eV": -3.29, "lower_mark_eV": -5.4, "upper_mark_eV": -0.2}, "F 2p": {"electrons_per_atom": 5.6, "centre_eV": -3.63, "lower_mark_eV": -5.2, "upper_mark_eV": -2.9}}, "shares_within_0.3_eV_of_the_valence_band_top_percent": {"F 2p": 34, "In 5p": 31, "In 5s": 30, "the rest": 5}, "shares_within_0.3_eV_of_the_conduction_band_bottom_percent": {"In 5s": 59, "F 2p": 15, "In 5p": 12, "the rest": 15}, "shares_of_the_highest_filled_state_percent": {"F 2p": 38, "In 5s": 33, "In 5p": 25, "the rest": 4}, "shares_of_the_lowest_empty_state_percent": {"In 5s": 57, "F 2p": 14, "In 5p": 11, "the rest": 19}}, "ground_state": {"method": "r²SCAN", "program": "our DFT code", "energy_above_hull_meV_per_atom": 23, "magnetic_order": "none"}, "notes_on_the_results": {"notes": ["The highest energy at which K 3p holds most of the states is −11.98 eV, and the next band begins 4.95 eV above that."]}, "run_times": {"this_property": ["Our DFT code, r²SCAN single point with density of states (10 atoms, 180 k-points, 1,690-point k-mesh for the density of states): 15 s on 16 vCPUs (AMD EPYC)."]}}